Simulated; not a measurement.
{"formula": "CoInAs", "space_group": "Pmn2_1", "property": "orbital make-up of the electronic states", "method": {"name": "r²SCAN, with Löwdin's projections of the states", "program": "our DFT code", "known_error": "In our tests on 61 crystals, our DFT code and VASP agreed within 0.05 eV on a centre and 1 point on a share nine times in ten, but another choice of orbitals often changes a share by 10 to 60% of itself, and typically moves a centre by 0.1 eV, or by 0.3 for an early metal's d and 0.7 for a metal's p."}, "notes": ["Our DFT code projects the states on free atoms' orbitals, made orthogonal by Löwdin's method, and our own script averages over energy, so counts and shares are approximate.", "A shell's centre is the mean energy of the middle 80% of its filled states, over all its element's atoms, and its marks are the means around their 10% and 90% points. Its count includes its share of the bonds, so a formally empty shell has one too.", "Energies are from the Fermi level, and states are counted down to −12 eV, or −17 for In 5s, In 5p, As 4s and As 4p. A shell may have gaps between its marks, so its centre is a mean and needn't be a level. Weight in a distant band can pull a mark far out, and the centre too.", "Densities of states are of both spins, and are converged to about 5%, except beside narrow peaks and in dips. Those at the Fermi level are averaged over about 0.1 eV, so beside a steep edge they take in its tail.", "The rest of the states lies in shells that aren't named, such as most elements' outer s, or in no orbital, as between the atoms. Most metals' empty p shells aren't projected on, so their neighbours' counts and shares take in part of that weight.", "These states are calculated without spin–orbit coupling, which would split In 5p.", "The remaining notes are on the crystal's structure and ground state.", "r²SCAN puts the magnetic metals Cr, Fe and Co too low in energy beside many of their compounds, so one that has been made can seem unstable, most of all where that element is among its competing phases."], "values": {"filled_shells": {"Co 3d": {"electrons_per_atom": 8.0, "centre_eV": -2.02, "lower_mark_eV": -3.9, "upper_mark_eV": -0.9}, "In 5s": {"electrons_per_atom": 1.3, "centre_eV": -5.15, "lower_mark_eV": -7.7, "upper_mark_eV": -2.1}, "In 5p": {"electrons_per_atom": 1.8, "centre_eV": null, "lower_mark_eV": null, "upper_mark_eV": -0.8}, "As 4s": {"electrons_per_atom": 1.7, "centre_eV": -11.39, "lower_mark_eV": -12.7, "upper_mark_eV": -6.9}, "As 4p": {"electrons_per_atom": 3.4, "centre_eV": -3.78, "lower_mark_eV": -6.2, "upper_mark_eV": -1.4}}, "states_at_the_fermi_level_per_eV_per_atom": 0.39, "mean_states_per_eV_per_atom_in_ranges_from_the_fermi_level": {"−1.5 to 0 eV": 0.75, "−0.3 to 0 eV": 0.33, "0 to 0.3 eV": 0.39, "0 to 1.5 eV": 0.55}, "shares_at_the_fermi_level_percent": {"Co 3d": 60, "In 5p": 17, "As 4p": 14, "As 4s": 3, "In 5s": 3, "the rest": 3}, "states_at_the_fermi_level_per_eV_per_atom_of_its_element": {"Co 3d": 0.69, "In 5s": 0.032, "In 5p": 0.2, "As 4s": 0.039, "As 4p": 0.16}}, "structure": {"cell": {"a": 3.381, "b": 5.503, "c": 6.124}, "sites": [["Co", "2a", 0, 0.1878, 0], ["In", "2a", 0, 0.5357, 0.2812], ["As", "2a", 0, 0.9621, 0.6947]], "relaxed_in": "r²SCAN", "starting_structure": "a calculated one from the Alexandria database"}, "ground_state": {"method": "r²SCAN", "program": "our DFT code", "energy_above_hull_meV_per_atom": 206, "magnetic_order": "none"}, "notes_on_the_results": {"notes": ["Part of In 5p lies far down, among the s bands, which pull its lower mark down to −9.6 eV, and can pull its centre too, which comes out at −3.48 eV, so neither is given as a value.", "Within 1.5 eV of the Fermi level the density of states, per eV and atom and averaged over about 0.1 eV, is highest (2.44) at the lower end of that range. Within 1.5 eV of the Fermi level it is lowest (0.31) at −0.15 eV."]}, "run_times": {"this_property": ["Our DFT code, r²SCAN single point with density of states (6 atoms, 462 k-points, 2,508-point k-mesh for the density of states): 47 s on 16 vCPUs (Intel Xeon)."]}}